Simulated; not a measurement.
{"formula": "Ba5Bi4", "space_group": "Cmce", "property": "relaxed structure and formation energy", "method": {"name": "r²SCAN+rVV10", "program": "dft"}, "notes": ["A learned potential took the relaxation's first steps, and DFT finished it. No distortion of lower symmetry was looked for, except any that an order of spins or orbitals brings, so the crystal may be unstable against one.", "The values with spin–orbit coupling rest on a further run, with no atom moved. All the others leave it out.", "The hull is built from a list of measured and predicted phases of these elements, in the same method. Most of those were relaxed by a learned potential and then loosely by DFT, which in a few left the potential's cell as it was.", "Without spin–orbit coupling, which lowers free atoms of Tl, Pb, Bi and Po, the cohesive energy is too high.", "A label such as Ba1 counts that element's sites, in the structure's order.", "The formation energy is relative to bcc Ba and rhombohedral Bi.", "Its two gaps alone don't show whether spin–orbit coupling has inverted the bands.", "Without spin–orbit coupling, the gap in r²SCAN+rVV10 of a compound of Pb, Bi or Po can be far wider than the real one, as it is in PbTe and Bi₂Te₃.", "With spin–orbit coupling a gap in r²SCAN+rVV10 is usually too narrow, unless the bands are inverted, so it needn't be nearer the real one than the gap without."], "caution": "Some of these results are doubtful; see the notes after them.", "values": {"formation_energy_eV_per_atom": -1.187, "energy_above_hull_meV_per_atom": 0, "cohesive_energy_eV_per_atom": 3.56, "band_gap_eV": 0.2, "gap_is_direct": false, "least_direct_gap_eV": 0.56, "density_g_per_cm3": 6.59, "volume_Å3_per_atom": 42.6, "magnetic_order": "none", "formation_energy_with_spin_orbit_eV_per_atom": -1.177, "band_gap_with_spin_orbit_eV": 0.08, "least_direct_gap_with_spin_orbit_eV": 0.35, "dimensions_of_bonding": 3, "is_polar": false, "nearest_neighbours_Å": {"Bi–Bi": 3.07, "Ba–Bi": 3.54}, "neighbours": {"Ba1": "6 Bi (2 at 3.59, 2 at 3.68 and 2 at 3.70 Å) and 8 Ba (4 at 4.31 and 4 at 4.35 Å)", "Ba2": "6 Bi at 3.54 to 3.85 Å and 4 Ba (1 at 4.07, 1 at 4.31 and 2 at 4.35 Å)", "Bi1": "7 Ba (4 at 3.54 and 3 at 3.59 Å)", "Bi2": "1 Bi at 3.07 Å and 8 Ba at 3.68 to 3.85 Å"}, "lowest_mixture_of_other_formulas": [{"formula": "Ba4Bi3", "space_group": "Pbam", "share_of_atoms": 0.667, "formation_energy_eV_per_atom": -1.189, "structure_is_by_analogy": true}, {"formula": "Ba11Bi10", "space_group": "Immm", "share_of_atoms": 0.333, "formation_energy_eV_per_atom": -1.142, "structure_is_by_analogy": true}], "energy_above_that_mixture_meV_per_atom": -13}, "structure": {"cell": {"a": 18.035, "b": 9.2, "c": 9.244}, "sites": [["Ba", "4a", 0, 0, 0], ["Ba", "16g", 0.146, 0.1689, 0.335], ["Bi", "8d", 0.199, 0, 0], ["Bi", "8f", 0, 0.1175, 0.6176]], "relaxed_in": "r²SCAN+rVV10", "before_relaxation": {"source": "a calculated one from the Open Quantum Materials Database", "space_group": "P2_1/c", "cell": {"a": 10.028, "b": 9.327, "c": 9.266, "beta": 115.07}, "sites": [["Ba", "2a", 0, 0, 0], ["Ba", "4e", 0.2854, 0.1595, 0.8011], ["Ba", "4e", 0.2981, 0.6707, 0.9663], ["Bi", "4e", 0.0014, 0.1178, 0.3832], ["Bi", "4e", 0.3999, 0.0129, 0.1908]]}}, "notes_on_the_results": {"notes": ["With a gap as narrow as this crystal's, r²SCAN+rVV10 can put the wrong valley lowest, as it does in Ge.", "The crystal's relaxation began in space group P2_1/c with 18 atoms in the primitive cell, and ended within 0.03 Å of the higher symmetry of space group Cmce.", "The Ba₄Bi₃ in the mixture lies 22 meV per atom below a measured form, which is in space group I-43d (COD 4344123).", "Another structure of this formula, one built by analogy with a form of Ba₅Sb₄, in space group Pnma, is level with the crystal, and has nearly the same volume.", "The relaxed crystal is itself among the listed phases, one built by analogy with a form of Ba₅Sb₄.", "No moments survive from a start with parallel spins.", "The band gap is indirect, from Γ to a point near k = (0, 0.02, 0.42). At their nearest, the two edges' k-points lie 0.29 Å⁻¹ apart. The least direct gap lies at a point near k = (0, 0.33, 0). Here k is in the reciprocal axes of the conventional cell."], "on_the_method": {"known_error": "On compounds with a large volume per atom in our tests, it missed measured formation enthalpies by 0.06 eV per atom and volumes by 1.7% on average. Its competing phases and elements may have used any of our builds. Put on one zero, their energies agreed within 0.13 meV per atom in nine of ten, but about one magnetic run in fifty ended in another state."}}, "run_times": {"relaxation_and_ground_state": ["The learned potential PET-MAD, first guess at the structure, which DFT may not use (18 atoms): 22 s on 4 vCPUs (AMD EPYC).", "r²SCAN+rVV10 single point, 2 runs (18 atoms, 16 k-points, spin-polarised): 6 s (light settings) and 8 s on 16 vCPUs.", "r²SCAN+rVV10 single point, 2 runs (18 atoms, 16 k-points): 15 s (light settings) and 19 s on 4 vCPUs (Intel Xeon).", "r²SCAN+rVV10 relaxation, 3 runs (18 atoms): from 11 s (36 k-points, 4 steps) to 17 s (36 k-points, 7 steps) on 16 vCPUs, summing to 43 s.", "r²SCAN+rVV10 single point with band energies, 5 runs (18 atoms, 36 k-points): from 7 s (bands at 10 k-points) to 21 s (bands at 15 k-points) on 16 vCPUs, summing to 70 s.", "r²SCAN+rVV10+SOC single point with band energies, 2 runs (18 atoms, 16 k-points): 35 s (bands at 14 k-points) and 45 s (with a search for the band edges over many further k-points) on 16 vCPUs (Intel Xeon).", "Together these used 59 vCPU-minutes."]}}